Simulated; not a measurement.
{"property": "charge levels of a point defect", "host": "zinc-blende GaAs", "formula": "GaAs", "space_group": "F-43m", "defect": "Te on a site of As", "symbol": "Te_As", "method": "The defects' values and the gaps are calculated by DFT, and not measured. The main ones are the hybrid HSE06's, with r²SCAN's beside them where those were obtained. The program is the DFT code, a plane-wave PAW code, at 420 eV, with one mean-value k-point in each supercell. In every functional the cell is held at r²SCAN's lattice, and the host's sites and the distances between them are r²SCAN's. At each charge r²SCAN relaxed many starts in the small cell (sites, bonds made or broken, spins and random moves), and the best of those in the main cell. HSE06 then relaxed the best few at the charges that might be stable, with further starts where a carrier might settle on one atom. In the main cell the lowest states' energies add r²SCAN's change from that k-point to a 2×2×2 mesh. Charged cells have Kumagai and Oba's correction (Phys. Rev. B 89, 195205), by our own code, with the static permittivity. Band edges are the perfect crystal's in the same functional, a hybrid's from a coarse mesh plus r²SCAN's change to a fine one, and they aren't shifted to the measured gap. As a check of the size, r²SCAN's lowest structures were relaxed again in the large cell. There is no spin–orbit coupling, dispersion term or vibrational energy. Each run's spin is collinear and fixed. Open shells with no net spin were tried only on dangling bonds in a covalent crystal, or where some moments had turned over by themselves. Holes on separate anions were mostly tried only with parallel spins, so their net spin is undecided.", "known_error": "Against 60 measured levels of pairs, most of them in Si and none a deep one in an oxide, this method's HSE06 missed by 0.09 eV on average and by at most 0.42, so close levels or spins may be in the wrong order, and 14 of the 60 came out metastable or at or beyond a band's edge. Against 18 measured binding energies HSE06 missed by 0.21 eV on average and by at most 0.74, nearly always binding too strongly. Other functionals' values weren't checked against measurements. Levels in wide-gap oxides and nitrides are probably less sure, since they move with the share of exact exchange. The large cell moved about 95% of r²SCAN's levels and bindings by 0.09 eV or less, though it tends to move a layered host's further. Searching 61 defects again, with three times the random moves, found a lower state in HSE06 for 5 of them, by 0.2 to 0.5 eV, and at 7 of 183 stable charges.", "definitions": "Each charge has the lowest sites, shape and spin that were found for it, so a level may join states on unlike sites. Levels are thermodynamic. Stable charges, structures and unlabelled values are HSE06's. A level at or just beyond an edge is of a localised state, and may lie inside the real gap, above all where HSE06's is too narrow. Another functional's values are for the same charges, from its own valence band, and may lie outside its own gap. They're left out where no such state was obtained in it, or its lowest isn't counted. A state isn't counted if a carrier has over 30% of its weight spread on the far half of the atoms, so shallow, hydrogen-like levels are missing, and such a donor or acceptor shows as charged across the gap. Nor is one in which the host breaks down at an extreme charge, by joining its anions with more holes than the parts bring or by further atoms leaving their sites, though most that have a milder charge's shape do count, as do most pairs with v_O at +2. Such states weren't searched in full. A state's energy is its cell's less the perfect cell's, with its electrons exchanged at the valence band's top and no reservoir for its atoms. Its nearest atoms are in Å from its middle. An atom's moment is the spin in its share of the cell, which can be a neighbour's dangling bond's. A small v is a vacancy.", "notes_with_values_in_HSE06_unless_they_name_another_method": [], "band_gap_eV": {"HSE06": 1.35, "r2SCAN": 0.96}, "stable_charges_in_HSE06": [1], "charge_transition_levels": [], "states": [{"method": "HSE06, with r²SCAN's change to the finer mesh in its energy", "charge": 1, "stable_for_fermi_levels_eV": [0.0, 1.35], "net_spin_μB": 0, "structure": "One Te lies on a 4-fold site of As, with 4 Ga at 2.68 Å.", "energy_eV": {"HSE06": -2127.366}, "of_which_Kumagai_Oba_correction_eV": 0.115, "nearest_atoms": ["Te 0.00 0.00 0.00", "Ga 1.55 -1.55 1.55", "Ga -1.55 1.55 1.55", "Ga -1.55 -1.55 -1.55", "Ga 1.55 1.55 -1.55"]}], "search": {"charges_tried": [-1, 0, 1, 2, 3], "r2SCAN_relaxations_in_the_small_cell": 208, "r2SCAN_relaxations_in_the_main_cell": 11, "HSE06_relaxations": 1}, "host_crystal": {"lattice": "relaxed in r²SCAN", "primitive_cell_Å": ["2.8335 -2.8335 0.0000", "-2.8335 0.0000 -2.8333", "2.8335 2.8335 0.0000"], "atoms_Å": ["Ga 0.0000 0.0000 0.0000", "As 1.4167 -1.4167 -1.4167"], "static_permittivity_in_r2SCAN_xx_yy_zz": [13.6, 13.6, 13.6], "supercells": {"small": {"atoms": 64, "nearest_image_Å": 11.3}, "main": {"atoms": 216, "nearest_image_Å": 17.0, "matrix": [[3, 6, 3], [3, 0, 3], [3, 0, -3]], "k_point": [0.23, -0.23, -0.25]}, "large": {"atoms": 440, "nearest_image_Å": 23.7}}}, "run_times": ["search of many r²SCAN relaxations, four at a time, in the small cell, 5 runs (64 atoms): 394 to 2,074 s each on 16 vCPUs (AMD EPYC).", "r²SCAN relaxation, in the main cell: 72 s on 32 vCPUs (AMD EPYC).", "r²SCAN relaxation, in the main cell, 11 runs: 7 to 18 s each on one H100.", "HSE06 band edges, in the primitive cell (2 atoms): 15 s on 32 vCPUs (AMD EPYC).", "r²SCAN band edges, in the primitive cell, 2 runs (2 atoms): 6 to 25 s each on 32 vCPUs (AMD EPYC).", "HSE06 relaxation, in the main cell, 2 runs: 16 to 20 s each on one H100.", "r²SCAN single point, in the main cell on 2×2×2 k-points: 273 s on 32 vCPUs (AMD EPYC).", "r²SCAN single point, in the main cell on 2×2×2 k-points, 3 runs: 11 to 12 s each on one H100.", "r²SCAN single point, in the main cell: 5 s on one H100.", "r²SCAN relaxation, in the large cell, 2 runs: 14 to 18 s each on one H100."]}